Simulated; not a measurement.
{"formula": "HoCuSi", "space_group": "P6_3/mmc", "property": "plasma frequency and Fermi velocity", "method": {"name": "r²SCAN", "program": "Our DFT code and BoltzTraP2 26.3.1", "known_error": "In our tests on 28 metals, its plasma frequencies missed the measured ones by 13% in the median and were mostly too high, most of all in the magnets Fe and FeSn, at 1.7 and 2.6 times the measured."}, "notes": ["BoltzTraP2 interpolated the bands from 1020 irreducible k-points. The sums over the Fermi surface are at 300 K, without spin–orbit coupling. The plasma frequency is Drude's, unscreened. All electrons are taken to have one mean free path λ, which isn't calculated. Correlations that make electrons heavier are left out.", "The remaining notes are on the crystal's structure and ground state.", "Ho is calculated as trivalent, with its 4f electrons held in the core, so their moment and levels are left out. Its PAW file is pslibrary's, regenerated with an added f projector that was set by agreement with VASP."], "caution": "The crystal's structure or ground state is in some doubt; see the notes after the results.", "structure": {"cell": {"a": 4.096, "c": 7.502}, "sites": [["Ho", "2a", 0, 0, 0], ["Cu", "2c", "1/3", "2/3", 0.25], ["Si", "2d", "1/3", "2/3", 0.75]], "relaxed_in": "r²SCAN", "starting_structure": "a measured one from the Crystallography Open Database"}, "values": {"plasma_frequency_eV": 2.98, "rms_fermi_velocity_1e5_m_per_s": 4.0, "resistivity_times_mean_free_path_1e-16_ohm_m2": 27.2, "lowest_plasma_frequency_eV": 2.11, "highest_plasma_frequency_eV": 3.33, "resistivity_times_mean_free_path_along_best_axis_1e-16_ohm_m2": 23.0, "resistivity_times_mean_free_path_along_worst_axis_1e-16_ohm_m2": 42.8}, "ground_state": {"method": "r²SCAN", "program": "our DFT code", "energy_above_hull_meV_per_atom": 0, "magnetic_order_without_4f_moments": "none"}, "notes_on_the_results": {"notes": ["The plasma frequency is 3.33 eV in the ab plane and 2.11 along c, with a root mean square of 2.98. On their own k-mesh, these sums have 0.39 states per eV and atom at the Fermi level.", "The resistivity times λ is 23.0 × 10⁻¹⁶ Ω m² in the ab plane and 42.8 along c, with a harmonic mean of 27.2.", "The remaining notes are on the crystal's structure and ground state.", "Learned potentials relaxed some other structures of this formula and put them higher, and DFT didn't calculate them, so one may still be lower."]}, "run_times": {"this_property": ["Our DFT code, r²SCAN single point with band energies, 2 runs (6 atoms, 600 k-points): 12 s (bands at 64 k-points) and 15 s (bands at 150 k-points) on 4 vCPUs (AMD EPYC).", "Our DFT code, r²SCAN single point with band energies, 5 runs (6 atoms, 600 k-points): from 7 s to 12 s (both of those: bands at 320 k-points) on 16 vCPUs, summing to 47 s.", "BoltzTraP2, band interpolation and Boltzmann transport, 4 runs (6 atoms, 6 bands): from 6 s (64 irreducible k-points) to 10 s (1,020 irreducible k-points) on 4 vCPUs (AMD EPYC), summing to 29 s.", "Together these used 16 vCPU-minutes."]}}